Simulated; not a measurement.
{"formula": "Li5NCl2", "space_group": "R-3m", "property": "Seebeck coefficient against doping and temperature", "of": {"carriers": "holes"}, "method": {"name": "Boltzmann equation at a constant relaxation time, on r²SCAN's bands with spin–orbit coupling", "program": "The DFT code and BoltzTraP2 26.3.1", "known_error": "In our only tests with gaps over 1 eV in r²SCAN, on three oxides and TiCoSb, whose gaps reach 2.2 eV, it fell short of all 14 measured coefficients, typically by a third. Our checks add no k-points between the lines that a note describes, so a value can occasionally be off by several times what they show, above all where many bands cross near an edge, as in a supercell."}, "notes": ["Each mass is that of one parabolic band with as many holes and the same conductivity or Seebeck coefficient.", "While one sign of carrier conducts, the coefficient depends on how the relaxation time changes with energy, and not on its length. The second set of values has scattering in proportion to the density of states, which in doped crystals missed measurements by more, nearly always falling short, and sometimes had the wrong sign.", "The highest power factor is sought among the dopings of 10¹⁷ to 10²¹ per cm³ that give the coefficient the carriers' own sign, and leave the Fermi level within 0.5 eV of the gap.", "Doping only moves the Fermi level in the static crystal's bands, which is crude at 10²¹ per cm³. Phonon drag and polarons are left out, and whether the crystal can be so doped or so heated isn't calculated.", "The remaining notes are on the crystal's structure and ground state.", "The gap in r²SCAN is typically 20 to 30% too narrow, by our tests."], "caution": "Some of these results are doubtful; see the notes after them.", "values": {"net_doping_per_cm3": [1e+18, 1e+19, 1e+20, 1e+21], "seebeck_coefficient_microvolt_per_K": {"300 K": [636, 437, 240, 60], "600 K": [696, 497, 299, 107], "900 K": [731, 532, 334, 139]}, "seebeck_coefficient_with_scattering_by_density_of_states_microvolt_per_K": {"300 K": [626, 428, 232, 54], "600 K": [686, 488, 290, 96], "900 K": [718, 519, 321, 123]}, "seebeck_coefficient_by_axis_microvolt_per_K": {"a": {"300 K": [636, 437, 240, 60], "600 K": [696, 497, 299, 107], "900 K": [731, 532, 334, 139]}, "c": {"300 K": [null, null, null, 105], "600 K": [null, 573, 373, 167], "900 K": [815, 616, 417, 215]}}, "conductivity_over_relaxation_time_1e18_per_ohm_m_s": {"300 K": [0.019, 0.19, 1.8, 18], "600 K": [0.018, 0.18, 1.8, 17], "900 K": [0.017, 0.17, 1.7, 16]}, "conductivity_over_relaxation_time_by_axis_1e18_per_ohm_m_s": {"a": {"300 K": [0.028, 0.28, 2.8, 26], "600 K": [0.027, 0.27, 2.7, 25], "900 K": [0.026, 0.26, 2.6, 24]}, "c": {"300 K": [null, null, null, 0.011], "600 K": [null, 8.8e-05, 0.00092, 0.013], "900 K": [1.2e-05, 0.00012, 0.0013, 0.016]}}, "fermi_level_below_the_valence_band_top_eV": {"300 K": [-0.13, -0.07, -0.01, 0.12], "600 K": [-0.31, -0.19, -0.07, 0.11], "900 K": [-0.5, -0.32, -0.14, 0.09]}, "conductivity_mass_in_electron_masses": {"300 K": [1.5, 1.5, 1.5, 1.6], "600 K": [1.6, 1.6, 1.6, 1.7], "900 K": [1.6, 1.6, 1.7, 1.7]}, "seebeck_mass_in_electron_masses": {"300 K": [3.0, 3.0, 2.9, 2.1], "600 K": [2.4, 2.4, 2.3, 1.9], "900 K": [2.1, 2.1, 2.1, 1.8]}, "highest_power_factor_over_relaxation_time_1e10_W_per_m_K2_s": {"300 K": 12, "600 K": 23, "900 K": 33}, "doping_at_that_power_factor_per_cm3": {"300 K": 2e+20, "600 K": 4e+20, "900 K": 7e+20}, "seebeck_coefficient_at_that_power_factor_microvolt_per_K": {"300 K": 165, "600 K": 171, "900 K": 173}, "gap_of_these_bands_eV": 2.55}, "structure": {"cell": {"a": 3.623, "c": 28.568}, "sites": [["Li", "3a", 0, 0, 0], ["Li", "6c", 0, 0, 0.1741], ["Li", "6c", 0, 0, 0.4333], ["N", "3b", 0, 0, 0.5], ["Cl", "6c", 0, 0, 0.2817]], "relaxed_in": "r²SCAN", "starting_structure": "a calculated one from the Materials Project"}, "ground_state": {"method": "r²SCAN", "program": "dft", "energy_above_hull_meV_per_atom": 0, "magnetic_order": "none"}, "notes_on_the_results": {"notes": ["The bands have a gap of 2.55 eV, against a gap of 2.56 eV without spin–orbit coupling.", "Within 0.3 eV of their top, the valence bands have maxima at the zone-boundary point k = (0, 0, 1.5) (one valley, shared by 2 bands). Here k is in the reciprocal axes of the conventional cell. Valleys with a barrier of under 15 meV between them count as one. Where two bands cross, the interpolation can make the crossing look like a valley.", "The sums count the calculated bands' states within 1.2 eV of the band edges, with BoltzTraP2's limit on the Fermi function's argument (fd._FD_XMAX) set to 60. For the second set, our script finds the mean squared velocity at each energy in bins of 0.005 meV, on up to eight randomly shifted k-meshes.", "BoltzTraP2 interpolated the bands from 477 k-points that symmetry leaves distinct, and misses further points near the edges by about 1 meV. The crystal's lattice planes lie up to 9.5 Å apart, so each k-point near a band edge was put on a line of 12 across the zone, at right angles to those planes. As a check, the sums were repeated with lines of half as many, and with a Fourier series that is smoother from one line to the next, each time with other random shifts. That changes the given tables of Seebeck coefficients and conductivities by 5% or less, with a coefficient's size taken as at least 86 μV/K and at most 500. Any that it changes by over 5%, or doesn't give, is null, as is an axis's coefficient wherever its conductivity is. So is any mass or power factor that rests on one, or itself changes by over 10%, or whose best doping isn't settled.", "The values without an axis are for grains of all orientations side by side. It can conduct under 5% as well along c as it does at best, so the coefficient there is of little use."]}, "run_times": {"this_property": ["r²SCAN+SOC single point with band energies, 3 runs (8 atoms, 100 k-points): from 5 s (bands at 49 k-points) to 6 s (bands at 33 k-points) on 16 vCPUs (AMD EPYC), summing to 17 s.", "r²SCAN+SOC single point with band energies, 2 runs (8 atoms, 100 k-points): 33 s (bands at 161 k-points) and 36 s (bands at 160 k-points) on 4 vCPUs (Intel Xeon).", "BoltzTraP2, band interpolation and Boltzmann transport, 3 runs (8 atoms, 4 bands): from 13 s (477 irreducible k-points) to 21 s (311 irreducible k-points) on 4 vCPUs (AMD EPYC), summing to 50 s.", "BoltzTraP2, band interpolation and search for valleys (8 atoms, 4 bands, 162 irreducible k-points): 4 s on 4 vCPUs (AMD EPYC).", "Together these used 13 vCPU-minutes."]}}